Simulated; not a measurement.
{"material": "amorphous Co₇₄P₁₈Zr₈", "nominal_atomic_percent": {"Co": 74.0, "P": 18.0, "Zr": 8.0}, "how_its_cells_were_made": "The learned potential PET-OMat-S 1.0 cooled 4 melts of about 100 atoms (starting temperature 1800 to 2200 K) at 20 to 24 K/ps, with its pressure corrected to DFT's, to 45% of their starting temperature, and then to 300 K in a few ps. VASP, in r²SCAN at one k-point, with collinear spin from a ferromagnetic start, then relaxed each glass's atoms and volume at 0 K. So fast a quench leaves more disorder than a real glass has, and the composition may really crystallise or unmix.", "cell": "Number 2 of 4. One cell's values scatter about the glass's.", "atoms_in_the_cell": {"Co": 74, "P": 18, "Zr": 8}, "structure": {"method": "A learned potential's quench, relaxed in r²SCAN by VASP.", "cubic_cell_side_angstrom": 10.51, "positions_angstrom": {"Co": [[9.8, 8.49, 5.42], [1.5, 4.07, 8.64], [1.24, 8.09, 8.89], [1.75, 2.45, 4.8], [7.63, 1.89, 9.79], [9.9, 6.96, 7.37], [0.1, 4.88, 2.78], [3.38, 2.77, 6.55], [1.92, 0.9, 3.02], [7.13, 0.43, 7.97], [8.8, 8.83, 1.92], [5.03, 8.03, 4.13], [10.23, 5.7, 9.46], [2.21, 3.51, 2.64], [4.63, 9.3, 1.6], [5.09, 2.49, 10.05], [0.4, 0.34, 4.79], [9.78, 2.83, 5.34], [7.56, 7.99, 4.26], [2.14, 9.68, 1.45], [0.07, 9.71, 0.08], [9.08, 5.84, 5.19], [5.22, 5.97, 8.51], [7.57, 7.16, 8.66], [6.66, 2.64, 3.39], [7.42, 5.45, 7.07], [6.45, 7.42, 2.15], [3.87, 6.35, 5.21], [0.09, 2.58, 3.12], [8.63, 1.42, 3.8], [2.84, 1.91, 8.84], [8.61, 4.03, 3.62], [8.7, 6.48, 2.81], [2.18, 5.93, 3.43], [4.68, 3.6, 2.19], [2.6, 0.43, 5.69], [6.74, 9.42, 6.18], [3.08, 7.9, 2.73], [7.61, 3.65, 5.74], [8.82, 2.99, 1.43], [3.49, 7.55, 7.72], [4.01, 1.81, 3.93], [10.23, 0.37, 2.21], [9.05, 0.39, 6.18], [5.76, 7.18, 6.49], [4.9, 0.69, 6.37], [6.0, 2.69, 7.68], [5.18, 1.15, 1.81], [8.67, 9.11, 7.64], [0.5, 9.79, 7.1], [3.5, 9.9, 3.78], [8.13, 9.59, 9.95], [7.11, 1.4, 5.71], [0.76, 4.17, 0.57], [5.3, 4.62, 6.49], [8.36, 6.95, 0.42], [7.03, 4.94, 1.71], [9.94, 3.03, 9.51], [4.27, 7.19, 0.56], [4.56, 5.97, 2.65], [8.48, 2.42, 7.55], [3.02, 9.94, 7.89], [6.02, 0.25, 10.3], [4.98, 4.88, 0.21], [7.72, 0.82, 1.59], [2.91, 3.55, 0.15], [9.62, 4.43, 7.42], [3.58, 0.2, 10.38], [3.19, 5.23, 7.18], [9.54, 0.58, 8.64], [1.27, 1.52, 0.46], [0.76, 8.94, 3.26], [2.63, 5.99, 9.7], [3.63, 4.2, 4.53]], "P": [[4.44, 9.05, 6.08], [9.52, 1.17, 0.26], [3.22, 1.85, 1.46], [9.62, 7.98, 9.46], [0.17, 6.86, 3.93], [6.57, 2.81, 1.11], [3.03, 8.53, 9.98], [5.43, 2.79, 5.3], [2.86, 5.4, 1.37], [4.07, 3.97, 8.77], [1.35, 6.18, 7.81], [1.32, 0.14, 9.09], [7.97, 7.46, 6.34], [9.05, 9.76, 3.87], [4.82, 0.89, 8.55], [9.29, 5.11, 1.02], [6.27, 6.6, 10.47], [6.79, 9.37, 1.21]], "Zr": [[0.8, 1.97, 7.24], [6.31, 10.34, 3.75], [6.42, 5.52, 4.28], [5.54, 8.77, 8.8], [1.09, 4.81, 5.53], [1.9, 8.11, 5.65], [7.54, 4.42, 9.47], [0.72, 7.19, 1.15]]}}, "density": {"method": "The volume that VASP's r²SCAN gave after the learned potential's quench.", "known_error": "Against 31 measured amorphous metals it was 3% high on average, and its root-mean-square error in a change was 9%.", "g_per_cm3": 8.08}}